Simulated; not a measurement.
{"formula": "Gd2Cu2O2TeSe", "space_group": "P4mm", "property": "refractive index and optical absorption", "method": {"name": "r²SCAN by independent particles, moved to HSE06's gap, without excitons, local fields, phonons or spin–orbit coupling", "program": "our DFT code", "known_error": "We have no test on magnets, and in our tests on 54 other crystals with direct gaps over 1.2 eV, it missed the refractive index measured below the gap by 3% on average."}, "notes": ["In a magnet one shift for all transitions is crude, and those within an ion's own shell, which colour many such crystals, are missing. If p, d or f levels of Te form a band edge, spin–orbit coupling mixes them, which can shrink the spread between polarisations. r²SCAN misplaces the f levels of Gd, so the transitions from or to them are unreliable.", "Spin–orbit coupling, which is left out, narrows the band gap by an estimated 0.15 eV, and may move the onsets by as much.", "The onsets share the error of HSE06's gap. In our tests on 80 compounds of Cu or Ag, HSE06 missed the measured gap by 0.35 eV on average, and was usually too narrow.", "The remaining notes are on the crystal's structure and ground state.", "The gap in r²SCAN is typically 20 to 30% too narrow, by our tests.", "With spin–orbit coupling a gap in r²SCAN is usually too narrow, so it needn't be nearer the real one than the gap without.", "r²SCAN can choose the wrong magnetic order, or give one to a crystal that really has none."], "caution": "Some of these results are doubtful; see the notes after them.", "structure": {"cell": {"a": 3.966, "c": 9.062}, "sites": [["Gd", "1a", 0, 0, 0], ["Gd", "1b", 0.5, 0.5, 0.2498], ["Cu", "2c", 0.5, 0, 0.6534], ["O", "2c", 0.5, 0, 0.1254], ["Te", "1a", 0, 0, 0.4578], ["Se", "1b", 0.5, 0.5, 0.8194]], "relaxed_in": "r²SCAN", "starting_structure": "a calculated one from the Open Quantum Materials Database"}, "values": {"refractive_index_at_long_wavelengths": 2.75, "electronic_permittivity": 7.56, "refractive_index_at_589_nm": 3.06, "refractive_index_at_589_nm_by_polarisation": {"across c": 3.1, "along c": 2.96}, "birefringence_at_long_wavelengths": 0.059, "birefringence_at_589_nm": 0.144, "abbe_number": null, "onset_of_direct_absorption_at_1_per_μm_eV": 2.24, "onset_above_band_gap_eV": 0.25, "onset_of_direct_absorption_at_10_per_μm_eV": 3.06, "direct_absorption_at_589_nm_per_μm": 0.41, "efficiency_of_an_ideal_solar_cell_0.5_μm_thick_by_direct_absorption_percent": 17.3}, "ground_state": {"method": "r²SCAN", "program": "our DFT code", "energy_above_hull_meV_per_atom": 49, "magnetic_order": "ferrimagnetic", "kind_of_order_is_decided_in_this_method": false}, "repeats": [{"of": "an absorption spectrum", "report": ["Where the record gives no value, any figure that this repeat has for it isn't a value either.", "Optical spectrum by independent particles, in VASP with r²SCAN, on the structure that r²SCAN relaxed in our DFT code, without excitons, local fields, phonons or spin–orbit coupling. It takes from our DFT code what the highest bands add to ε₁. VASP's own direct gap at our DFT code's k-point is 1.45 eV, against 1.47 in our DFT code. VASP's spectrum is moved to the first run's gaps in HSE06, which weren't repeated here. VASP's usual k-meshes left some of the spectrum's values unsettled, so they are all from a denser run.", "It gives: Kane energy of the transition across the least direct gap, 1.05 eV; photon energy at which absorption reaches 1 per μm, 2.19 eV; height of the onset of absorption above the band gap, 0.20 eV; spread of the onset of absorption between polarisations, 0.26 eV; electronic permittivity by independent particles, 7.57; long-wave birefringence by independent particles, 0.056.", "What follows moves so much on a coarser k-mesh that VASP's result doesn't count as converged, and so it is set aside: absorption coefficient at 589 nm, 0.19 per μm (0.09 per μm on the coarser); refractive index at 589 nm, 3.09 (3.07 on the coarser); birefringence at 589 nm, 0.157 (0.132 on the coarser); limiting solar efficiency of a film 500 nm thick, 17.3% (16.2% on the coarser)."]}], "notes_on_the_results": {"notes": ["Every transition is moved up by 0.53 eV, which makes the least direct gap 1.99 eV, as in HSE06. That is also its band gap.", "The transition across r²SCAN's least direct gap, at Γ, is allowed: its Kane energy 2|p|²/m is 1.05 eV, as a mean over polarisations (1.6 across c and 0.00 along c). That is summed over the 2 transitions within about 0.03 eV of the lowest.", "Some polarisation reaches 1 per μm at 2.21 eV, and at 2.56 eV all of them do, a spread of 0.35 eV. By axis, it is first reached at 2.21 eV across c and 2.56 eV along c.", "Up to 9 eV, the mean ε₂, smoothed by 0.1 eV, has peaks of 7.9 at 3.9 eV, 8.9 at 5.1 eV and 9.6 at 6.8 eV.", "Light of 589 nm lies above the direct gap, so the index there is the real part of a complex one, which we haven't tested and which can change fast with the wavelength. The mean index rises by 0.2503 from 656 to 486 nm, for an Abbe number of 8.2, which doesn't count, since the crystal absorbs at or near those wavelengths.", "Sunlight (AM1.5G) offers 14.7 mA/cm² above the band gap of 1.99 eV, of which a film 500 nm thick on a mirror, with no reflection at its front, absorbs 11.1. With only the radiative loss of a perfect absorber with that gap, a film's efficiency would be 17.3%.", "The remaining notes are on the crystal's structure and ground state.", "The magnetic order is undecided, since the lowest states are too close to rank with confidence. Its opposed Gd moments are equal, as in an antiferromagnet, and it counts as ferrimagnetic only because no symmetry relates their sites."]}, "run_times": {"this_property": ["Our DFT code, HSE06 single point with band energies (8 atoms, 64 k-points, bands at 2 k-points, spin-polarised): 26 s on 16 vCPUs (Intel Xeon).", "Our DFT code, r²SCAN single point with independent-particle optics (8 atoms, 256 k-points, 128-point k-mesh for the optics, 112 bands, k·p interpolation between the k-points, spin-polarised): 2.2 min on 4 vCPUs (Intel Xeon).", "Our DFT code, r²SCAN single point with independent-particle optics (8 atoms, 256 k-points, 1 k-point for the optics, 36 empty bands, spin-polarised): 3.3 min on 4 vCPUs (Intel Xeon).", "Together these used 29 vCPU-minutes."]}}